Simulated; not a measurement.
{"formula": "C18H14BrNO", "space_group": "P2_1", "property": "orbital make-up of the electronic states", "method": {"name": "r²SCAN+rVV10, with Löwdin's projections of the states", "program": "our DFT code", "known_error": "In our tests on 61 crystals, our DFT code and VASP agreed within 0.05 eV on a centre and 1 point on a share nine times in ten, but another choice of orbitals often changes a share by 10 to 60% of itself, and typically moves a centre by 0.1 eV, or by 0.3 for an early metal's d and 0.7 for a metal's p."}, "notes": ["Our DFT code projects the states on free atoms' orbitals, made orthogonal by Löwdin's method, and our own script averages over energy, so counts and shares are approximate.", "A shell's centre is the mean energy of the middle 80% of its filled states, over all its element's atoms, and its marks are the means around their 10% and 90% points. Its count includes its share of the bonds, so a formally empty shell has one too.", "Energies are from the valence-band top, and states are counted down to −12 eV. A shell may have gaps between its marks, so its centre is a mean and needn't be a level. Weight in a distant band can pull a mark far out, and the centre too.", "The shares of the highest filled and the lowest empty state are means over any states that are degenerate with them. Those within 0.3 eV can differ, since a flatter band nearby can outweigh that state.", "The rest of the states lies in shells that aren't named, such as most elements' outer s, or in no orbital, as between the atoms.", "These states are calculated without spin–orbit coupling, which would split Br 4p."], "caution": "Some of these results are doubtful; see the notes after them.", "values": {"filled_shells": {"C 2p": {"electrons_per_atom": 2.8, "centre_eV": -5.3, "lower_mark_eV": -9.9, "upper_mark_eV": -1.5}, "H 1s": {"electrons_per_atom": 0.7, "centre_eV": -6.21, "lower_mark_eV": -10.4, "upper_mark_eV": -3.5}, "O 2p": {"electrons_per_atom": 4.6, "centre_eV": -5.13, "lower_mark_eV": -9.6, "upper_mark_eV": -1.4}, "N 2p": {"electrons_per_atom": 3.5, "centre_eV": -4.44, "lower_mark_eV": -9.3, "upper_mark_eV": -1.1}, "Br 4p": {"electrons_per_atom": 5.0, "centre_eV": -2.78, "lower_mark_eV": -5.9, "upper_mark_eV": -1.2}}, "shares_within_0.3_eV_of_the_valence_band_top_percent": {"C 2p": 75, "N 2p": 13, "O 2p": 6, "Br 4p": 3, "H 1s": 2, "the rest": 1}, "shares_within_0.3_eV_of_the_conduction_band_bottom_percent": {"C 2p": 79, "N 2p": 12, "O 2p": 5, "H 1s": 1, "Br 4p": 1, "the rest": 3}, "shares_of_the_highest_filled_state_percent": {"C 2p": 75, "N 2p": 14, "Br 4p": 4, "O 2p": 4, "H 1s": 2, "the rest": 1}, "shares_of_the_lowest_empty_state_percent": {"C 2p": 79, "N 2p": 11, "O 2p": 5, "H 1s": 1, "Br 4p": 1, "the rest": 3}}, "structure": {"cell": {"a": 6.067, "b": 8.544, "c": 13.38, "beta": 98.04}, "sites": [["C", "2a", 0.0154, 0, 0.207], ["C", "2a", 0.0874, 0.2553, 0.4617], ["C", "2a", 0.111, 0.008, 0.1174], ["C", "2a", 0.1177, 0.8988, 0.282], ["C", "2a", 0.1502, 0.1566, 0.5418], ["C", "2a", 0.1501, 0.3693, 0.2991], ["C", "2a", 0.2175, 0.2696, 0.3826], ["C", "2a", 0.2774, 0.5852, 0.7073], ["C", "2a", 0.2701, 0.3808, 0.2205], ["C", "2a", 0.2956, 0.9204, 0.1024], ["C", "2a", 0.2997, 0.8088, 0.267], ["C", "2a", 0.3489, 0.0708, 0.5457], ["C", "2a", 0.3918, 0.8175, 0.1771], ["C", "2a", 0.4156, 0.179, 0.3845], ["C", "2a", 0.4123, 0.2201, 0.8405], ["C", "2a", 0.4623, 0.6867, 0.7], ["C", "2a", 0.4638, 0.2892, 0.2193], ["C", "2a", 0.4787, 0.0822, 0.4694], ["H", "2a", 0.065, 0.8231, 0.5424], ["H", "2a", -0.0037, 0.4348, 0.2973], ["H", "2a", 0.0574, 0.8942, 0.3544], ["H", "2a", 0.0474, 0.1453, 0.6015], ["H", "2a", 0.2164, 0.4548, 0.1559], ["H", "2a", 0.2356, 0.4981, 0.6481], ["H", "2a", 0.3012, 0.7231, 0.8497], ["H", "2a", 0.304, 0.2836, 0.8849], ["H", "2a", 0.3647, 0.9311, 0.0323], ["H", "2a", 0.3754, 0.7329, 0.3272], ["H", "2a", 0.3146, 0.1842, 0.7694], ["H", "2a", 0.4017, -0.0056, 0.6094], ["H", "2a", 0.3701, 0.5134, 0.5245], ["H", "2a", 0.4652, 0.1137, 0.8827], ["O", "2a", 0.4318, 0.8006, 0.861], ["N", "2a", 0.1665, 0.5944, 0.7832], ["Br", "2a", 0.0167, 0.6438, 0.9869]], "relaxed_in": "r²SCAN+rVV10", "starting_structure": "a measured one from the Crystallography Open Database"}, "ground_state": {"method": "r²SCAN+rVV10", "program": "our DFT code", "energy_above_hull_meV_per_atom": 215, "magnetic_order": "none"}, "notes_on_the_results": {"notes": ["What a shell has below the lowest energy that is counted, as in the 2s bands of N, O and F, is left out, so its count can be short. That limit may run through a band here, so the marks and centres of H 1s may depend on it.", "The remaining notes are on the crystal's structure and ground state.", "Its volume ends 6% smaller than in the measured structure from which it began. The calculation leaves out thermal and zero-point expansion.", "In our tests on crystals of molecules, so narrow a gap in r²SCAN+rVV10 was typically 25 to 40% narrower than HSE06's, which may itself be too narrow."]}, "run_times": {"this_property": ["Our DFT code, r²SCAN+rVV10 single point with density of states (70 atoms, 36 k-points, 315-point k-mesh for the density of states): 7.1 min on 16 vCPUs (Intel Xeon)."]}}